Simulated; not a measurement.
{"conductor": "Nb (bcc)", "boundary": "Σ3 (55-4)/(-1-18)[1-10] asymmetric tilt boundary", "disorientation_deg": 60.0, "series": ["The resistance of grain boundaries in Nb (bcc): the misorientation of the (111) twin, on other planes through [1-10]", "The resistance of the Σ3 (55-4)/(-1-18)[1-10] asymmetric tilt boundary in cubic conductors"], "method": "Landauer transmission at zero bias between two semi-infinite perfect crystals, from plane-wave PAW DFT in our DFT code, in r²SCAN, PBEsol and LAK (the meta-GGA of Lebeda, Aschebrock and Kümmel), all on one structure. The junction's potential comes from a slab of 121 atoms, with about 15 Å or more of each crystal, k-points that span 38 Å or more, a Gaussian smearing of 0.1 eV and no search for lower electronic states. Each crystal's potential comes from a bulk run of its own. The plane waves fade out smoothly around 330 eV in r²SCAN, 300 eV in PBEsol and 570 eV in LAK. The conductance per area, G, is averaged over the electrons' energies at 300 K, with the atoms at rest, and is summed over 204 inequivalent k-points in r²SCAN, which the program refined. With G₁ and G₂ the perfect crystals' ballistic conductances, the specific resistance is 1/G − (1/G₁ + 1/G₂)/2, a formula that takes the arriving electrons' directions to be randomised. 1 fΩ m² is 10⁻¹⁵ Ω m². In r²SCAN, PBEsol and LAK we left out the program's second self-consistent run, at 300 K and on refined k-points.", "structure_found_by": "The clean boundary is flat, ordered and at 0 K. 1,669 trials on interatomic potentials, ranked by the learned potential PET-MAD, proposed its forms. r²SCAN relaxed the best in a periodic bicrystal, whose boundaries are about 13 Å apart, and this is the lowest that ended soundly, or the simplest that ties with it. It was then set between two perfect crystals at r²SCAN's lattice, which were held at the offset of that bicrystal's grains, and r²SCAN relaxed the 19 Å between them again, in a slab with about 7 Å or more of each.", "tests": "On 15 ordered grain boundaries in 11 conductors, 25 Å of each crystal in the slab changed the resistance by at most 0.5%. Relaxing a region about 10 Å thicker around each of those boundaries changed its resistance by at most 2%. As a second code, SIESTA with TBtrans repeated 200 of our smaller ordered boundaries in PBEsol, on the same structures and by the same formula. Of those, 95 had a guest, and 183 were drawn at random. It gave no result on 2 more. Our DFT code's whole resistance differed from SIESTA's by a median 1.3%, and by at most 20%.", "lab_check": "This method missed its lab check. As a share of what measured polycrystals show for each boundary crossed, which is itself uncertain by up to twofold, the median resistance of clean coincidence boundaries was about 90% in Al, 20% in Cu and 20% in Ni. Against less certain measurements it was about 50% in Au and 80% in Mo. Aluminium's coherent twin resisted 9 times as much as in its one measurement, in each of two programs. Earlier studies by this method missed too, as real boundaries in bulk metals resisted more than the calculated ones.", "doubts": ["Some of these results are doubtful; see the notes after them."], "results": {"r²SCAN": {"specific_resistance_fOhm_m2": 0.475, "conductance_per_fOhm_m2": 0.9995, "perfect_crystal's_ballistic_conductance_per_fOhm_m2": {"lower grain": 1.88, "upper grain": 1.93}, "percent_of_channels_reflected": {"lower grain": 46.8, "upper grain": 48.1}, "percent_that_must_reflect_for_want_of_a_channel_at_the_same_wavevector_of_this_cell": {"lower grain": 9.0, "upper grain": 11.0}, "program's_estimate_of_the_k_sum's_error_in_the_conductance_percent": 0.6}, "PBEsol": {"specific_resistance_fOhm_m2": 0.465, "conductance_per_fOhm_m2": 1.014, "perfect_crystal's_ballistic_conductance_per_fOhm_m2": {"lower grain": 1.9, "upper grain": 1.95}, "percent_of_channels_reflected": {"lower grain": 46.5, "upper grain": 47.9}, "percent_that_must_reflect_for_want_of_a_channel_at_the_same_wavevector_of_this_cell": {"lower grain": 9.0, "upper grain": 11.0}, "program's_estimate_of_the_k_sum's_error_in_the_conductance_percent": 0.6}, "LAK": {"specific_resistance_fOhm_m2": 0.487, "conductance_per_fOhm_m2": 0.9802, "perfect_crystal's_ballistic_conductance_per_fOhm_m2": {"lower grain": 1.85, "upper grain": 1.9}, "percent_of_channels_reflected": {"lower grain": 47.0, "upper grain": 48.5}, "percent_that_must_reflect_for_want_of_a_channel_at_the_same_wavevector_of_this_cell": {"lower grain": 9.0, "upper grain": 12.0}, "program's_estimate_of_the_k_sum's_error_in_the_conductance_percent": 0.6}}, "range_across_methods_as_percent_of_their_mean": 4.5, "resistivity_that_one_such_boundary_across_a_line_every_10_nm_would_add_uOhm_cm": {"r²SCAN": 4.75, "PBEsol": 4.65, "LAK": 4.87}, "copper_calculated_likewise": {"boundary": "Σ5 (210)[001] symmetric tilt boundary", "specific_resistance_fOhm_m2": {"r²SCAN": 0.142, "PBEsol": 0.14, "LAK": 0.146}, "this_boundary's_over_that": {"r²SCAN": 3.3, "PBEsol": 3.3, "LAK": 3.3}}, "the_boundary": {"about": "In r²SCAN, for the clean boundary in the periodic bicrystal. A bond joins atoms within 3.99 Å. An atom is disturbed if its neighbours lie, as a root mean square, over a tenth of the shortest bond from their places in either grain.", "lattice_constants_A": [3.303, 3.303, 3.303], "energy_J_m2": 0.588, "excess_volume_A3_per_A2": 0.07, "repeat's_area_A2": 44.3, "the_boundary's_plane_is": "no mirror or glide plane", "disturbed_atoms_per_nm2": 20.3, "net_bonds_missing_per_nm2": 0.0, "shortest_distances_A": {"bicrystal": {"Nb–Nb": 2.55}, "bulk": {"Nb–Nb": 2.86}}}, "its_electrons": {"method": "r²SCAN", "percent_reflected_at_0.15_eV_below_the_Fermi_level_at_it_and_0.15_eV_above": [49, 47, 47], "least_and_most_Bader_charge_e": {"between_the_crystals": {"Nb": [-0.25, 0.09]}, "in_the_lower_crystal": {"Nb": 0.0}}}, "structure": {"repeat_in_the_plane_A": [[4.6718, 0.0, 0.0], [2.3359, 9.4884, 0.0]], "lower_crystal": {"fills_the_heights_below_A": 3.651, "vectors_A": [[-4.6718, 0.0, 0.0], [2.3359, -9.4884, 0.0], [2.3359, -4.0254, 0.4066]], "atoms_A": [["Nb", 7.008, 9.488, 6.701]]}, "atoms_between_A": [["Nb", 2.336, 9.2, 3.841], ["Nb", 4.672, 5.157, 4.26], ["Nb", 2.336, 1.143, 4.656], ["Nb", 2.336, 6.612, 5.066], ["Nb", 4.672, 2.573, 5.491], ["Nb", 4.672, 8.055, 5.877], ["Nb", 2.336, 4.01, 6.316], ["Nb", 0.0, 0.003, 6.69], ["Nb", 4.672, 5.46, 7.107], ["Nb", 2.336, 1.413, 7.548], ["Nb", 2.336, 6.93, 7.901], ["Nb", 4.672, 2.853, 8.345], ["Nb", 4.672, 8.356, 8.74], ["Nb", 2.336, 4.31, 9.127], ["Nb", 4.672, 0.289, 9.582], ["Nb", 4.672, 5.755, 9.862], ["Nb", 2.336, 1.724, 10.422], ["Nb", 2.336, 7.201, 10.763], ["Nb", 4.672, 3.132, 11.161], ["Nb", 4.672, 8.711, 11.597], ["Nb", 2.336, 4.582, 11.968], ["Nb", 4.672, 6.3, 12.565], ["Nb", 4.672, 0.439, 12.584], ["Nb", 2.336, 2.049, 13.282], ["Nb", 4.672, 4.088, 13.83], ["Nb", 2.336, 6.876, 13.968], ["Nb", 4.672, 9.038, 14.476], ["Nb", 4.672, 1.796, 15.084], ["Nb", 2.336, 4.188, 15.348], ["Nb", 4.672, 6.533, 15.662], ["Nb", 2.336, 8.793, 16.098], ["Nb", 2.336, 1.622, 16.594], ["Nb", 4.672, 3.959, 16.97], ["Nb", 2.336, 6.242, 17.292], ["Nb", 4.672, 8.542, 17.717], ["Nb", 4.672, 1.334, 18.208], ["Nb", 2.336, 3.651, 18.595], ["Nb", 4.672, 5.975, 18.936], ["Nb", 2.336, 8.237, 19.376], ["Nb", 2.336, 1.035, 19.821], ["Nb", 4.672, 3.382, 20.209], ["Nb", 2.336, 5.669, 20.589], ["Nb", 4.672, 7.94, 21.007], ["Nb", 4.672, 0.776, 21.42], ["Nb", 2.336, 3.078, 21.827], ["Nb", 4.672, 5.367, 22.231], ["Nb", 2.336, 7.671, 22.629]], "upper_crystal": {"fills_the_heights_above_A": 22.835, "vectors_A": [[4.6718, 0.0, 0.0], [2.3359, 9.4884, 0.0], [2.3359, 2.3002, 0.4066]], "atoms_A": [["Nb", 4.672, 10.542, 19.785]]}}, "notes_on_the_results": {"doubts": ["In the transmission's longer slab r²SCAN leaves a force of 0.10 eV/Å on a relaxed atom."]}, "run_times": ["r²SCAN relaxation between two leads, in our DFT code (81 atoms): 15 s on one H100.", "r²SCAN transmission in our DFT code (121 atoms): 1,507 s on 32 vCPUs (AMD EPYC).", "PBEsol transmission in our DFT code (121 atoms): 1,484 s on 32 vCPUs (Intel Xeon).", "LAK transmission in our DFT code (121 atoms): 1,641 s on 32 vCPUs (AMD EPYC)."]}